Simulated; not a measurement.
{"formula": "TiV3Fe4", "space_group": "P4/mmm", "property": "Bader charges", "method": {"name": "r²SCAN, with Bader's analysis of the density", "program": "our DFT code", "known_error": "In our tests on over 100 crystals, our DFT code's and VASP's mean charges of an element differed by 0.01 e in the median, and by about 0.3 e at most, in perchlorates, where our DFT code's match a calculation with all the electrons."}, "notes": ["Sites are numbered by element in the order of the structure's list, and are given only where an element's atoms differ by 0.05 e or more.", "A Bader charge is not an oxidation state: in a salt it's usually smaller, and in an alloy it also counts how the atoms share the space.", "Our own script averages the atoms' charges, and gives any maximum of the density on a bond between two like atoms of a non-metal or metalloid to those atoms.", "Electrons between the atoms, as in an electride, count as an atom's unless the density has a maximum there.", "The remaining notes are on the crystal's structure and ground state.", "r²SCAN puts the magnetic metals Cr, Fe and Co too low in energy beside many of their compounds, so one that has been made can seem unstable, most of all where that element is among its competing phases.", "r²SCAN can give a metal moments that are too large, or that the real one lacks, and can choose the wrong order."], "structure": {"cell": {"a": 2.949, "c": 11.867}, "sites": [["Ti", "1a", 0, 0, 0], ["V", "1b", 0, 0, 0.5], ["V", "2g", 0, 0, 0.2521], ["Fe", "2h", 0.5, 0.5, 0.1334], ["Fe", "2h", 0.5, 0.5, 0.3774]], "relaxed_in": "r²SCAN", "starting_structure": "a calculated one from the Alexandria database"}, "values": {"mean_charges_e": {"Ti": 1.21, "V": 0.8, "Fe": -0.91}, "charges_of_unlike_sites_e": {"Fe1": -1.02, "Fe2": -0.8}, "mean_basin_volumes_Å3": {"Ti": 10.2, "V": 10.7, "Fe": 15.2}}, "ground_state": {"method": "r²SCAN", "program": "our DFT code", "energy_above_hull_meV_per_atom": 43, "magnetic_order": "ferrimagnetic"}, "run_times": {"this_property": ["Our DFT code, r²SCAN single point with Bader charges (8 atoms, 864 k-points, spin-polarised): 85 s on 4 vCPUs (AMD EPYC)."]}}